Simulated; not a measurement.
{"formula": "GaNbO4", "space_group": "C2/m", "property": "barrier to an ion's migration", "of": {"ion": "O", "charge": -2, "mechanism": "vacancy", "path": "the easiest that leads in all three directions"}, "method": {"name": "r²SCAN in a supercell, on paths from nudged elastic bands in the learned potential PET-MAD", "program": "The DFT code, with UPET 0.3.1 and ASE 3.30 for the paths", "known_error": "For doubly charged ions in crystals without moments we have compared only four barriers with measurements, which plain r²SCAN missed by 0.1 to 0.3 eV, three of them too low."}, "notes": ["The barrier is the least energy, above the lowest form of one isolated vacancy, at which the hops that were found join into one network in three directions. The energy to make the vacancy, its binding to other defects, and zero-point motion are left out.", "The supercell has 72 atoms and repeats every 9.5 Å, with the crystal's lattice held. The vacancy is made by removing O²⁻, against a uniform background charge, so no polaron goes with it.", "The potential's own values come from structures that the learned potential PET-MAD relaxed and DFT didn't. The potential was trained on r²SCAN, and has no notion of charge.", "Within one search, any second potential only recalculates the energies, with no atom moved, and its figures aren't given here.", "An element's sites are numbered in the order in which the structure lists them.", "Fixed settings of the search for hops, unless a run says otherwise: BFGS relaxes the defect's forms to 0.015 eV/Å or for 150 steps, whichever comes first. A band starts with 5 to 9 images between its ends, and has springs of 1 eV/Å² and the improved tangent. FIRE moves it to 0.3 eV/Å or for 25 steps, and then, with its top image climbing and looser limits for the others, to 0.04 eV/Å or for 80 steps. A band that passes a resting place is split there. A top image that hasn't settled is then moved on its own, by BFGS. A hop is given up if its ends relax to other places, if over 0.12 eV/Å is left on its top image, or if an atom jumps over 2.2 Å between images. In a larger cell BFGS relaxes each form and saddle to 0.01 eV/Å or for 110 steps, with a saddle kept from moving along its band. Any band still running 120 minutes into the search is stopped, and so is any relaxation at 180 minutes.", "Fixed settings of DFT's correction of a hop: it takes up to 10 quasi-Newton steps, which start from the potential's force constants and move no atom over 0.2 Å. They end once the next is predicted to change the energy by under 0.02 eV, or 0.06 after the last that is allowed, and that change is added. A saddle whose first forces reach 0.15 eV/Å (rms) is also tested by a step off it, if any step is left.", "The remaining notes are on the crystal's structure and ground state.", "In a wide-gap oxide of Ti, V, Nb, Ta, Mo or W, the gap in r²SCAN is typically 0 to 15% below the measured edge of absorption, by our tests."], "caution": "Some of these results are doubtful; see the notes after them.", "values": {"barrier_in_all_three_directions_eV": 1.88, "hops_calculated_in_DFT": [{"between": "O2 and O1", "length_Å": 2.9, "direction": "along [102]", "saddle_above_the_lowest_form_eV": 1.65}, {"between": "O3 and O2", "length_Å": 2.92, "saddle_above_the_lowest_form_eV": 1.88}, {"between": "O4 and O1", "length_Å": 2.98, "saddle_above_the_lowest_form_eV": 1.99}, {"between": "O2 and O4", "length_Å": 2.85, "direction": "in the ac plane", "saddle_above_the_lowest_form_eV": 2.18}, {"between": "O2 and O1", "length_Å": 2.81, "direction": "in the ac plane", "saddle_above_the_lowest_form_eV": 2.26}], "energy_above_the_lowest_form_eV": {"O3": 0.0, "O2": 0.16}, "neighbours_of_the_moving_ion": {"at_the_limiting_saddle": "1 Ga at 1.79 Å and 2 Nb at 2.34 to 2.71 Å", "nearest_other_atom_there": "O at 2.58 Å", "nearest_Ga_there_had_they_not_moved": "1.65 Å", "nearest_Ga_when_it_is_on_its_lattice_site": "1 at 1.89 Å"}, "by_the_learned_potential_alone": {"barrier_in_all_three_directions_without_size_correction_eV": null, "energies_along_the_limiting_hop_without_size_correction_eV": [0.0, 0.47, 1.78, 1.48, 0.95, 0.44, 0.23], "limiting_hop_bows_by_Å": 0.5}}, "structure": {"cell": {"a": 12.491, "b": 3.795, "c": 6.622, "beta": 107.9}, "sites": [["Ga", "4i", 0.1976, 0, 0.316], ["Nb", "4i", 0.1035, 0, 0.7323], ["O", "4i", 0.0543, 0, 0.3649], ["O", "4i", 0.1379, 0, 0.0162], ["O", "4i", 0.259, 0, 0.6454], ["O", "4i", 0.3621, 0, 0.2979]], "relaxed_in": "r²SCAN", "starting_structure": "a measured one from the Crystallography Open Database"}, "ground_state": {"method": "r²SCAN", "program": "dft", "energy_above_hull_meV_per_atom": 0, "magnetic_order": "none"}, "notes_on_the_results": {"notes": ["As the potential relaxes it in this supercell, without DFT, the vacancy is lowest at O3. It is 0.23 eV higher at O2, 0.79 eV higher at O4 and 0.80 eV higher at O1.", "The path also needs 4 other kinds of hop, with lower saddles, which this calculation left to the potential.", "The barrier isn't corrected for the strain between the defect and its periodic copies, which is often worth 0.1 eV. The potential's correction, from a cell of 288 atoms (15.2 Å), wasn't applied, since its energies, on structures that it relaxed and DFT didn't, shift there against each other by up to 0.23 eV, which is more than strain would explain, so the cell's size may matter more than usual. By a sum over point charges, the charge's interaction with its copies makes the barrier too high by about 0.7 eV divided by the static permittivity, which wasn't calculated.", "On the potential's vacancy and saddle, r²SCAN found forces of 0.21 eV/Å (rms). Relaxing them in r²SCAN moved atoms by up to 0.06 Å. That took 1 step for the vacancy and 1 step for the saddle.", "The easiest path, which crosses the crystal along b, takes 0.77 eV, by a calculation that rests partly on structures which only the potential relaxed.", "The potential's own barrier has no value, since the vacancy's forms shift against each other by 0.23 eV between supercells of 72 and 288 atoms. Taken as they stand, its energies give 1.78 eV in this supercell.", "The search follows a limited number of forms and hops, and can miss a lower path. Of 24 candidate hops, 9 were followed to a saddle.", "The remaining notes are on the crystal's structure and ground state.", "The crystal's relaxation began in space group C2 with 12 atoms in the primitive cell, and ended within 0.03 Å of the higher symmetry of space group C2/m."]}, "run_times": {"this_property": ["The learned potential PET-MAD, relaxations and nudged elastic bands for a vacancy's hops (71 atoms, at least 9 paths, minima and saddles relaxed again with 287 atoms): 26 min on 16 vCPUs (AMD EPYC).", "The learned potential PET-MAD, finite-difference Hessian to precondition DFT's steps, 7 runs (71 atoms): 46 to 63 s each on 4 vCPUs (Intel Xeon), summing to 6.2 min.", "r²SCAN single point, 19 runs (71 atoms, 1 k-point, charged cell): 30 to 99 s each on 4 vCPUs, summing to 20 min.", "Together these used 8.7 vCPU-hours."]}}